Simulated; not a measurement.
{"formula": "Hf2TiIr2In3", "space_group": "Amm2", "property": "surface energy and work function", "of": {"face": "(0 3 1)", "terminations": ["half a plane of In, with Ir at 0.80 Å beneath it as cut", "half a plane of In, with In at 1.16 Å beneath it as cut"]}, "method": {"name": "r²SCAN on a slab", "program": "dft", "known_error": "In our r²SCAN tests, work functions were 0.2 eV too low on average and up to 0.7 (37 faces of 16 crystals), and five elements' mean surface energies within 21% of measurement; compounds' are untested."}, "notes": ["The surface stress is rough: in our test on one face of a metal, it went from 0.8 to 1.9 N/m with the mesh and the thickness.", "The cut leaves half of one plane on each side, and a face that ends in a whole plane can have very different values.", "The slab's two sides differ, so its energy and stress are their means, and any pair of numbers is in the order of the terminations.", "The slab is bare and stoichiometric. A learned potential (PET-OMat) chose its cut and starting positions, from which r²SCAN relaxed it, with its middle held. A reconstruction may have been missed, and no other thickness was tried.", "The values leave out spin–orbit coupling."], "structure": {"cell": {"a": 3.158, "b": 12.973, "c": 7.436}, "sites": [["Hf", "4d", 0, 0.2101, 0], ["Ti", "2a", 0, 0, 0.37], ["Ir", "4e", 0.5, 0.1625, 0.2933], ["In", "2b", 0.5, 0, 0.0274], ["In", "4e", 0.5, 0.1139, 0.673]], "relaxed_in": "r²SCAN", "starting_structure": "a calculated one from the Open Quantum Materials Database", "slab": {"atoms": 48, "thickness_A": 11.2, "surface_cell": {"a": 3.16, "b": 25.81, "gamma": 90.0}}}, "values": {"mean_surface_energy_J_per_m2": 1.74, "work_function_eV": [4.59, 4.06], "mean_tensile_surface_stress_averaged_over_directions_N_per_m": 2.2, "outer_atoms_move_out_from_slab_middle_A": [{"In": 0.22}, {"In": 0.07}]}, "ground_state": {"method": "r²SCAN", "program": "dft", "energy_above_hull_meV_per_atom": 14, "magnetic_order": "none"}, "notes_on_the_results": {"notes": ["The cut breaks 14.7 Hf–In (3.06 to 3.16 Å), 9.8 Ir–In (2.89 to 3.04 Å), 4.9 Hf–Ir (2.75 Å), 4.9 Ti–In (3.00 to 3.12 Å), 4.9 Ti–Ir (2.69 Å) and 2.5 In–In (2.95 to 3.02 Å) bonds per nm², for the two new faces together.", "Another cut of this face gives 1.71 J/m², as the mean of its two sides."]}, "run_times": {"this_property": ["The learned potential PET-OMat, first guess at the structure, which DFT may not use (8 atoms): 11 s on 4 vCPUs (AMD EPYC).", "The learned potential PET-OMat, screening and relaxations of candidate slabs, 3 runs (at most 112 atoms): from 37 s (1 face) to 2.9 min (12 faces) on 16 vCPUs, summing to 4.3 min.", "r²SCAN relaxation in a fixed cell, 6 runs (cell with vacuum): from 27 s (16 atoms, 60 k-points, 5 steps) to 2.5 min (48 atoms, 24 k-points, 5 steps) on 16 vCPUs (AMD EPYC), summing to 7.0 min.", "r²SCAN single point, 12 runs: from 23 s (16 atoms, 144 k-points, cell with vacuum) to 6.0 min (48 atoms, 54 k-points, cell with vacuum) on 16 vCPUs, summing to 14 min.", "Together these used 6.8 vCPU-hours.", "These runs were for 6 cuts of its faces together."]}}